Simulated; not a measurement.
{"series": "Ru adatoms on Ti(0001), under strain", "what_changes": "the biaxial strain", "about": "These values are gathered from the members' own records, and the series may have further members that aren't given here. A pair of members is compared in the methods that have both. The methods disagree on it if two put it in opposite orders, each by more than any stated margin, and it's otherwise too close to tell if one is within that margin. Signs are counted likewise. A percentage is null where the mean size is within the margin. Agreement between methods doesn't show that they're right.", "quantities": [{"quantity": "barrier for hopping, in the easiest direction, in eV", "methods_and_checks": [{"for": ["3% of biaxial compression", "1.5% of biaxial compression", "1.5% of biaxial tension", "3% of biaxial tension"], "about": "Plane-wave PAW in the DFT code. Sites and paths were searched on a learned potential that was corrected to each member's first method, and were converged in every semilocal one, while any hybrid's values are single points. A barrier for hopping is the highest saddle on the lowest route that was found from the adatom's lowest site to a copy of it, less that site's energy. On flat faces, mostly of metals, r²SCAN+rVV10's barriers have a median error of 26% against 87 measurements, which misses our mark of 20%. No strained, capped, alloyed or partly covered metal was among them."}, {"for": ["no strain"], "about": "Plane-wave PAW in the DFT code. Sites and paths were searched on a learned potential that was corrected to each member's first method, and were converged in every semilocal one, while any hybrid's values are single points. A barrier for hopping is the highest saddle on the lowest route that was found from the adatom's lowest site to a copy of it, less that site's energy. On flat faces, mostly of metals, r²SCAN+rVV10's barriers have a median error of 26% against 87 measurements, which misses our mark of 20%."}], "members": [{"member": "3% of biaxial compression", "note": "Its own record lists a doubt.", "PBEsol": 0.357, "r²SCAN+rVV10": 0.242, "RPBE": 0.273}, {"member": "1.5% of biaxial compression", "note": "Its own record lists a doubt.", "PBEsol": 0.335, "r²SCAN+rVV10": 0.223, "RPBE": 0.267}, {"member": "no strain", "note": "Its own record lists a doubt.", "PBEsol": 0.325, "r²SCAN+rVV10": 0.208, "RPBE": 0.263}, {"member": "1.5% of biaxial tension", "PBEsol": 0.321, "r²SCAN+rVV10": 0.193, "RPBE": 0.252}, {"member": "3% of biaxial tension", "PBEsol": 0.338, "r²SCAN+rVV10": 0.194, "RPBE": 0.236}], "agreement": {"margin": 0.02, "all methods": {"on_each_member's_sign": {"agree": 5, "disagree": 0}, "on_each_pair's_order": {"agree": 1, "disagree": 0, "too_close_to_tell": 9}}, "r²SCAN+rVV10 against PBEsol": {"on_each_member's_sign": {"agree": 5, "disagree": 0}, "on_each_pair's_order": {"agree": 2, "disagree": 0, "too_close_to_tell": 8}, "mean_difference": -0.123, "mean_absolute_difference_as_percent_of_the_mean_size": 36.8, "mean_absolute_difference_in_changes_between_members_as_percent_of_their_mean_size": null}, "RPBE against PBEsol": {"on_each_member's_sign": {"agree": 5, "disagree": 0}, "on_each_pair's_order": {"agree": 1, "disagree": 0, "too_close_to_tell": 9}, "mean_difference": -0.077, "mean_absolute_difference_as_percent_of_the_mean_size": 23.0, "mean_absolute_difference_in_changes_between_members_as_percent_of_their_mean_size": null}}}, {"quantity": "adsorption energy, in eV", "methods_and_checks": ["Plane-wave PAW in the DFT code. Sites and paths were searched on a learned potential that was corrected to each member's first method, and were converged in every semilocal one, while any hybrid's values are single points. An adsorption energy is from the clean slab and the free atom, and is negative where the atom binds. Against 26 measured adsorption energies of metal atoms, nearly all on metals, r²SCAN+rVV10's median error is 26% (0.53 eV; always guessing the measured median gives 15%), and it binds too strongly in 21. That misses our mark of 10%."], "members": [{"member": "3% of biaxial compression", "note": "Its own record lists a doubt.", "PBEsol": -8.097, "r²SCAN+rVV10": -6.661, "RPBE": -6.416}, {"member": "1.5% of biaxial compression", "note": "Its own record lists a doubt.", "PBEsol": -8.012, "r²SCAN+rVV10": -6.543, "RPBE": -6.39}, {"member": "no strain", "note": "Its own record lists a doubt.", "PBEsol": -7.965, "r²SCAN+rVV10": -6.458, "RPBE": -6.37}, {"member": "1.5% of biaxial tension", "PBEsol": -7.955, "r²SCAN+rVV10": -6.401, "RPBE": -6.349}, {"member": "3% of biaxial tension", "PBEsol": -7.954, "r²SCAN+rVV10": -6.388, "RPBE": -6.331}], "agreement": {"margin": 0.02, "all methods": {"on_each_member's_sign": {"agree": 5, "disagree": 0}, "on_each_pair's_order": {"agree": 6, "disagree": 0, "too_close_to_tell": 4}}, "r²SCAN+rVV10 against PBEsol": {"on_each_member's_sign": {"agree": 5, "disagree": 0}, "on_each_pair's_order": {"agree": 7, "disagree": 0, "too_close_to_tell": 3}, "mean_difference": 1.51, "mean_absolute_difference_as_percent_of_the_mean_size": 18.8, "mean_absolute_difference_in_changes_between_members_as_percent_of_their_mean_size": 100.6}, "RPBE against PBEsol": {"on_each_member's_sign": {"agree": 5, "disagree": 0}, "on_each_pair's_order": {"agree": 6, "disagree": 0, "too_close_to_tell": 4}, "mean_difference": 1.63, "mean_absolute_difference_as_percent_of_the_mean_size": 20.3, "mean_absolute_difference_in_changes_between_members_as_percent_of_their_mean_size": 55.1}}}]}